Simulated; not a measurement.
{"material": "amorphous Lu₀.₇Y₀.₃O₁.₂₉N₀.₁₄ on GaN", "family": "amorphous insulators on GaN and silicon carbide", "design": {"channel": "GaN", "host": "Lu", "guest": "Y", "share": 0.3, "nitrogen": 0.1}, "what": "one periodic stack of partly crystallised Lu₀.₇Y₀.₃O₁.₂₉N₀.₁₄ and GaN(0001), with two interfaces", "formula": "Ga120Lu30Y13H18N127O63", "method": "Quenched from the melt with the learned potential PET-MAD, and partly relaxed in r²SCAN with the channel's inner planes held. The barriers use this stack's line-up, HSE06 edges for the channel, and dielectric-dependent PBE0 edges for the vibrating glass. The channel is two mirrored halves, whose backs are capped with hydrogen and face each other across a gap.", "check_against_measurements": {"summary": "Barriers for holes were compared with 18 photoemission values from three groups, mostly of simple oxides on GaN. A change of insulator within one group's values was 0.63 eV off, against 1.03 eV for predicting no change, but among the metal oxides alone it was hardly better than predicting no change. Barriers for electrons failed the same check (1.6 eV off, no better than no change), and oxynitrides, the interface's own dipole and the other properties are unchecked.", "properties": {"barrier for holes": {"bar": "missed, with an error in a change of 0.63 eV, where 0.5 was allowed and predicting no change gives 1.03", "least_change_taken_as_resolved": "0.65 eV"}}, "failed": {"barrier for electrons": "an error in a change of 1.63 eV, against a bar of 0.50 and 1.60 for predicting no change"}}, "known_limit": "Against 12 measured cases on GaN and SiC, ten of this method's conduction edges were within about 0.8 eV, as often high as low. MgO's was about 3 eV too low, and that of an oxide of Al and Ti 1.5 eV too high. So a change in the barrier for electrons between insulators was no better than predicting none.", "caveats": ["By our own rule, a cell is partly crystallised if its cations' strongest Bragg peak is over half a perfect crystal's. Glassy ones have 0.15 to 0.4 of it, and some lie between.", "The hybrid's gaps of these glasses can miss those of real films by about 2 eV either way. Silica's is 9.9 eV against a measured 8.9 (Afanas'ev and Stesmans, 2000), and MgO's barriers on GaN are 2.3 eV for holes and 0.1 for electrons, against a measured 1.2 and 2.8 (Supardan and colleagues, 2019)."], "quench_ps": 13.8, "partly_crystallised": true, "strongest_bragg_peak_of_the_cations": 0.658, "barriers_ev": {"electrons": 0.961, "holes": 0.193}, "r2scan_gap_at_one_k_point_ev": 1.717, "largest_force_left_ev_angstrom": 0.035, "structure_from_learned_potential": {"lattice_angstrom": [[9.567, 5.524, 0.0], [-9.567, 5.524, 0.0], [0.0, 0.0, 45.27]], "sites_fractional": [["Ga", 0.0047, 0.508, 0.6231], ["Ga", 0.1667, 0.8364, 0.6184], ["Ga", 0.0018, 0.002, 0.6095], ["Ga", 0.1558, 0.3298, 0.6222], ["Ga", 0.342, 0.6672, 0.6201], ["Ga", 0.3455, 0.1718, 0.6184], ["Ga", 0.5081, 0.5022, 0.6219], ["Ga", 0.6742, 0.8424, 0.6237], ["Ga", 0.4949, 0.9957, 0.6203], ["Ga", 0.6762, 0.329, 0.6194], ["Ga", 0.8307, 0.6619, 0.6195], ["Ga", 0.8213, 0.1847, 0.6207], ["N", 0.1724, 0.6701, 0.6067], ["N", 0.3326, 0.0009, 0.6048], ["N", 0.1733, 0.1699, 0.6057], ["N", 0.3329, 0.4927, 0.6072], ["N", 0.5065, 0.8352, 0.606], ["N", 0.5112, 0.3389, 0.6057], ["N", 0.6687, 0.6726, 0.6068], ["N", 0.8377, 0.0147, 0.6072], ["N", 0.6543, 0.1556, 0.6025], ["N", 0.8395, 0.5023, 0.6053], ["N", 0.9957, 0.8306, 0.6042], ["N", 0.9967, 0.3395, 0.6062], ["Ga", 0.1671, 0.6657, 0.5631], ["Ga", 0.3343, 0.0003, 0.562], ["Ga", 0.1705, 0.1703, 0.5615], ["Ga", 0.3339, 0.499, 0.5635], ["Ga", 0.501, 0.834, 0.5631], ["Ga", 0.5028, 0.3353, 0.5626], ["Ga", 0.6663, 0.6674, 0.5633], ["Ga", 0.8299, 0.0015, 0.5622], ["Ga", 0.6648, 0.1651, 0.561], ["Ga", 0.8347, 0.4998, 0.5626], ["Ga", 0.9992, 0.8302, 0.5609], ["Ga", 0.9995, 0.3345, 0.563], ["N", 0.0, 0.5, 0.5483], ["N", 0.1667, 0.8333, 0.5483], ["N", 0.0, 0.0, 0.5483], ["N", 0.1667, 0.3333, 0.5483], ["N", 0.3333, 0.6667, 0.5483], ["N", 0.3333, 0.1667, 0.5483], ["N", 0.5, 0.5, 0.5483], ["N", 0.6667, 0.8333, 0.5483], ["N", 0.5, 0.0, 0.5483], ["N", 0.6667, 0.3333, 0.5483], ["N", 0.8333, 0.6667, 0.5483], ["N", 0.8333, 0.1667, 0.5483], ["Ga", 0.0, 0.5, 0.505], ["Ga", 0.1667, 0.8333, 0.505], ["Ga", 0.0, 0.0, 0.505], ["Ga", 0.1667, 0.3333, 0.505], ["Ga", 0.3333, 0.6667, 0.505], ["Ga", 0.3333, 0.1667, 0.505], ["Ga", 0.5, 0.5, 0.505], ["Ga", 0.6667, 0.8333, 0.505], ["Ga", 0.5, 0.0, 0.505], ["Ga", 0.6667, 0.3333, 0.505], ["Ga", 0.8333, 0.6667, 0.505], ["Ga", 0.8333, 0.1667, 0.505], ["N", 0.1667, 0.6667, 0.4909], ["N", 0.3333, 1.0, 0.4909], ["N", 0.1667, 0.1667, 0.4909], ["N", 0.3333, 0.5, 0.4909], ["N", 0.5, 0.8333, 0.4909], ["N", 0.5, 0.3333, 0.4909], ["N", 0.6667, 0.6667, 0.4909], ["N", 0.8333, 1.0, 0.4909], ["N", 0.6667, 0.1667, 0.4909], ["N", 0.8333, 0.5, 0.4909], ["N", 0.0, 0.8333, 0.4909], ["N", 1.0, 0.3333, 0.4909], ["Ga", 0.1667, 0.6667, 0.4477], ["Ga", 0.3333, 1.0, 0.4477], ["Ga", 0.1667, 0.1667, 0.4477], ["Ga", 0.3333, 0.5, 0.4477], ["Ga", 0.5, 0.8333, 0.4477], ["Ga", 0.5, 0.3333, 0.4477], ["Ga", 0.6667, 0.6667, 0.4477], ["Ga", 0.8333, 1.0, 0.4477], ["Ga", 0.6667, 0.1667, 0.4477], ["Ga", 0.8333, 0.5, 0.4477], ["Ga", 0.0, 0.8333, 0.4477], ["Ga", 1.0, 0.3333, 0.4477], ["N", 0.0, 0.5, 0.4335], ["N", 0.1667, 0.8333, 0.4335], ["N", 0.0, 0.0, 0.4335], ["N", 0.1667, 0.3333, 0.4335], ["N", 0.3333, 0.6667, 0.4335], ["N", 0.3333, 0.1667, 0.4335], ["N", 0.5, 0.5, 0.4335], ["N", 0.6667, 0.8333, 0.4335], ["N", 0.5, 0.0, 0.4335], ["N", 0.6667, 0.3333, 0.4335], ["N", 0.8333, 0.6667, 0.4335], ["N", 0.8333, 0.1667, 0.4335], ["Ga", 0.0, 0.5, 0.3903], ["Ga", 0.1667, 0.8333, 0.3903], ["Ga", 0.0, 0.0, 0.3903], ["Ga", 0.1667, 0.3333, 0.3903], ["Ga", 0.3333, 0.6667, 0.3903], ["Ga", 0.3333, 0.1667, 0.3903], ["Ga", 0.5, 0.5, 0.3903], ["Ga", 0.6667, 0.8333, 0.3903], ["Ga", 0.5, 0.0, 0.3903], ["Ga", 0.6667, 0.3333, 0.3903], ["Ga", 0.8333, 0.6667, 0.3903], ["Ga", 0.8333, 0.1667, 0.3903], ["N", 0.1667, 0.6667, 0.3762], ["N", 0.3333, 1.0, 0.3762], ["N", 0.1667, 0.1667, 0.3762], ["N", 0.3333, 0.5, 0.3762], ["N", 0.5, 0.8333, 0.3762], ["N", 0.5, 0.3333, 0.3762], ["N", 0.6667, 0.6667, 0.3762], ["N", 0.8333, 1.0, 0.3762], ["N", 0.6667, 0.1667, 0.3762], ["N", 0.8333, 0.5, 0.3762], ["N", 0.0, 0.8333, 0.3762], ["N", 1.0, 0.3333, 0.3762], ["H", 0.3333, 1.0, 0.3536], ["H", 0.1667, 0.1667, 0.3536], ["H", 0.3333, 0.5, 0.3536], ["H", 0.5, 0.8333, 0.3536], ["H", 0.6667, 0.6667, 0.3536], ["H", 0.6667, 0.1667, 0.3536], ["H", 0.8333, 0.5, 0.3536], ["H", 0.0, 0.8333, 0.3536], ["H", 1.0, 0.3333, 0.3536], ["Ga", 0.0076, 0.4985, 0.0009], ["Ga", 0.1658, 0.8336, 0.0002], ["Ga", 0.999, 0.9972, 0.9987], ["Ga", 0.1629, 0.3293, 0.9978], ["Ga", 0.3351, 0.6727, 0.9987], ["Ga", 0.3334, 0.1737, 0.0013], ["Ga", 0.4993, 0.5037, 0.0097], ["Ga", 0.6639, 0.8386, 0.9982], ["Ga", 0.4995, 0.0088, 0.9994], ["Ga", 0.6683, 0.342, 0.0012], ["Ga", 0.8349, 0.6666, 0.0011], ["Ga", 0.8349, 0.169, 0.9986], ["N", 0.1708, 0.67, 0.0147], ["N", 0.3318, 0.0044, 0.014], ["N", 0.1625, 0.1657, 0.014], ["N", 0.3292, 0.5003, 0.0134], ["N", 0.5002, 0.8396, 0.0136], ["N", 0.5002, 0.337, 0.0165], ["N", 0.6674, 0.672, 0.0141], ["N", 0.8325, 0.0002, 0.013], ["N", 0.6691, 0.1727, 0.0135], ["N", 0.8396, 0.5025, 0.0147], ["N", 0.9996, 0.8343, 0.0147], ["N", 0.0007, 0.3303, 0.0147], ["Ga", 0.1672, 0.6674, 0.0574], ["Ga", 0.3332, 1.0, 0.0572], ["Ga", 0.1653, 0.1663, 0.057], ["Ga", 0.3295, 0.4997, 0.0579], ["Ga", 0.5002, 0.8343, 0.0567], ["Ga", 0.5001, 0.3316, 0.0593], ["Ga", 0.6694, 0.6702, 0.0583], ["Ga", 0.8338, 0.0006, 0.0565], ["Ga", 0.6675, 0.167, 0.0569], ["Ga", 0.8348, 0.5003, 0.0575], ["Ga", 0.0009, 0.8345, 0.0574], ["Ga", 0.9997, 0.3323, 0.0573], ["N", 0.0, 0.5, 0.0715], ["N", 0.1667, 0.8333, 0.0715], ["N", 0.0, 0.0, 0.0715], ["N", 0.1667, 0.3333, 0.0715], ["N", 0.3333, 0.6667, 0.0715], ["N", 0.3333, 0.1667, 0.0715], ["N", 0.5, 0.5, 0.0715], ["N", 0.6667, 0.8333, 0.0715], ["N", 0.5, 0.0, 0.0715], ["N", 0.6667, 0.3333, 0.0715], ["N", 0.8333, 0.6667, 0.0715], ["N", 0.8333, 0.1667, 0.0715], ["Ga", 0.0, 0.5, 0.1147], ["Ga", 0.1667, 0.8333, 0.1147], ["Ga", 0.0, 0.0, 0.1147], ["Ga", 0.1667, 0.3333, 0.1147], ["Ga", 0.3333, 0.6667, 0.1147], ["Ga", 0.3333, 0.1667, 0.1147], ["Ga", 0.5, 0.5, 0.1147], ["Ga", 0.6667, 0.8333, 0.1147], ["Ga", 0.5, 0.0, 0.1147], ["Ga", 0.6667, 0.3333, 0.1147], ["Ga", 0.8333, 0.6667, 0.1147], ["Ga", 0.8333, 0.1667, 0.1147], ["N", 0.1667, 0.6667, 0.1289], ["N", 0.3333, 1.0, 0.1289], ["N", 0.1667, 0.1667, 0.1289], ["N", 0.3333, 0.5, 0.1289], ["N", 0.5, 0.8333, 0.1289], ["N", 0.5, 0.3333, 0.1289], ["N", 0.6667, 0.6667, 0.1289], ["N", 0.8333, 1.0, 0.1289], ["N", 0.6667, 0.1667, 0.1289], ["N", 0.8333, 0.5, 0.1289], ["N", 0.0, 0.8333, 0.1289], ["N", 1.0, 0.3333, 0.1289], ["Ga", 0.1667, 0.6667, 0.1721], ["Ga", 0.3333, 1.0, 0.1721], ["Ga", 0.1667, 0.1667, 0.1721], ["Ga", 0.3333, 0.5, 0.1721], ["Ga", 0.5, 0.8333, 0.1721], ["Ga", 0.5, 0.3333, 0.1721], ["Ga", 0.6667, 0.6667, 0.1721], ["Ga", 0.8333, 1.0, 0.1721], ["Ga", 0.6667, 0.1667, 0.1721], ["Ga", 0.8333, 0.5, 0.1721], ["Ga", 0.0, 0.8333, 0.1721], ["Ga", 1.0, 0.3333, 0.1721], ["N", 0.0, 0.5, 0.1863], ["N", 0.1667, 0.8333, 0.1863], ["N", 0.0, 0.0, 0.1863], ["N", 0.1667, 0.3333, 0.1863], ["N", 0.3333, 0.6667, 0.1863], ["N", 0.3333, 0.1667, 0.1863], ["N", 0.5, 0.5, 0.1863], ["N", 0.6667, 0.8333, 0.1863], ["N", 0.5, 0.0, 0.1863], ["N", 0.6667, 0.3333, 0.1863], ["N", 0.8333, 0.6667, 0.1863], ["N", 0.8333, 0.1667, 0.1863], ["Ga", 0.0, 0.5, 0.2295], ["Ga", 0.1667, 0.8333, 0.2295], ["Ga", 0.0, 0.0, 0.2295], ["Ga", 0.1667, 0.3333, 0.2295], ["Ga", 0.3333, 0.6667, 0.2295], ["Ga", 0.3333, 0.1667, 0.2295], ["Ga", 0.5, 0.5, 0.2295], ["Ga", 0.6667, 0.8333, 0.2295], ["Ga", 0.5, 0.0, 0.2295], ["Ga", 0.6667, 0.3333, 0.2295], ["Ga", 0.8333, 0.6667, 0.2295], ["Ga", 0.8333, 0.1667, 0.2295], ["N", 0.1667, 0.6667, 0.2436], ["N", 0.3333, 1.0, 0.2436], ["N", 0.1667, 0.1667, 0.2436], ["N", 0.3333, 0.5, 0.2436], ["N", 0.5, 0.8333, 0.2436], ["N", 0.5, 0.3333, 0.2436], ["N", 0.6667, 0.6667, 0.2436], ["N", 0.8333, 1.0, 0.2436], ["N", 0.6667, 0.1667, 0.2436], ["N", 0.8333, 0.5, 0.2436], ["N", 0.0, 0.8333, 0.2436], ["N", 1.0, 0.3333, 0.2436], ["H", 0.3333, 1.0, 0.2662], ["H", 0.1667, 0.1667, 0.2662], ["H", 0.3333, 0.5, 0.2662], ["H", 0.5, 0.8333, 0.2662], ["H", 0.6667, 0.6667, 0.2662], ["H", 0.6667, 0.1667, 0.2662], ["H", 0.8333, 0.5, 0.2662], ["H", 0.0, 0.8333, 0.2662], ["H", 1.0, 0.3333, 0.2662], ["O", 0.1586, 0.3239, 0.957], ["O", 0.051, 0.3519, 0.7837], ["O", 0.381, 0.1894, 0.6595], ["Y", 0.2468, 0.0234, 0.9348], ["Y", 0.743, 0.7754, 0.8116], ["O", 0.9416, 0.7495, 0.9028], ["O", 0.3409, 0.2099, 0.9617], ["Lu", 0.7685, 0.954, 0.7422], ["N", 0.3649, 0.7134, 0.7205], ["O", 0.3489, 0.4363, 0.9047], ["O", 0.8166, 0.2125, 0.8416], ["O", 0.1256, 0.5834, 0.842], ["Lu", 0.031, 0.8799, 0.7421], ["O", 0.9297, 0.019, 0.836], ["O", 0.9943, 0.9863, 0.9573], ["O", 0.3483, 0.4775, 0.8408], ["O", 0.0376, 0.5364, 0.6652], ["N", 0.7408, 0.2811, 0.6548], ["O", 0.1437, 0.8585, 0.6577], ["Lu", 0.3639, 0.0602, 0.8121], ["O", 0.5004, 0.241, 0.9092], ["Lu", 0.2531, 0.7587, 0.8733], ["Lu", 0.4861, 0.6188, 0.8762], ["O", 0.8356, 0.7204, 0.8471], ["O", 0.9299, 0.8057, 0.7863], ["Y", 0.9331, 0.4547, 0.757], ["Lu", 0.3627, 0.2261, 0.746], ["O", 0.0461, 0.2935, 0.8927], ["O", 0.5314, 0.4903, 0.6632], ["Lu", 0.7786, 0.5675, 0.8816], ["Lu", 0.7062, 0.6957, 0.6861], ["O", 0.1314, 0.8897, 0.8358], ["Y", 0.4456, 0.5933, 0.747], ["O", 0.6495, 0.3673, 0.962], ["Lu", 0.2083, 0.5257, 0.8064], ["O", 0.4621, 0.1457, 0.7163], ["Lu", 0.4311, 0.3796, 0.8096], ["O", 0.2908, 0.4327, 0.7168], ["Lu", 0.5037, 0.8718, 0.9329], ["O", 0.9853, 0.0734, 0.7685], ["O", 0.1556, 0.8282, 0.9596], ["Y", 0.9912, 0.6321, 0.9375], ["Lu", 0.7109, 0.562, 0.7532], ["O", 0.3142, 0.9308, 0.9011], ["Lu", 0.5142, 0.8686, 0.8106], ["O", 0.1808, 0.8474, 0.7188], ["Lu", 0.0796, 0.0188, 0.8044], ["Y", 0.3141, 0.3276, 0.6803], ["O", 0.3096, 0.362, 0.7724], ["Lu", 0.0976, 0.2698, 0.7404], ["O", 0.8313, 0.6641, 0.9609], ["O", 0.4558, 0.9795, 0.7809], ["O", 0.1911, 0.141, 0.7128], ["Lu", 0.6052, 0.322, 0.6878], ["O", 0.8278, 0.634, 0.66], ["O", 0.0528, 0.4334, 0.7225], ["O", 0.5198, 0.233, 0.8401], ["Y", 0.4923, 0.3898, 0.9351], ["Lu", 0.8044, 0.8028, 0.9339], ["Lu", 0.9639, 0.4182, 0.874], ["O", 0.9341, 0.8575, 0.7002], ["O", 0.1147, 0.6392, 0.7815], ["Lu", 0.9933, 0.1527, 0.9321], ["O", 0.3553, 0.6763, 0.9584], ["O", 0.842, 0.4801, 0.8469], ["O", 0.0442, 0.4999, 0.9614], ["O", 0.8285, 0.4319, 0.9073], ["Lu", 0.2151, 0.5108, 0.9312], ["N", 0.6359, 0.0559, 0.9002], ["Y", 0.2923, 0.7993, 0.754], ["O", 0.2528, 0.1859, 0.8283], ["Lu", 0.8882, 0.1567, 0.8019], ["O", 0.6089, 0.9849, 0.7265], ["O", 0.1524, 0.0922, 0.8989], ["O", 0.8397, 0.1744, 0.9576], ["O", 0.5063, 0.2543, 0.7823], ["Y", 0.9832, 0.6667, 0.817], ["Lu", 0.0038, 0.6972, 0.6871], ["Y", 0.6922, 0.228, 0.9348], ["O", 0.5003, 0.0299, 0.9589], ["O", 0.2235, 0.0189, 0.7718], ["Lu", 0.7578, 0.0196, 0.8686], ["O", 0.7135, 0.9473, 0.79], ["Lu", 0.222, 0.5544, 0.6914], ["O", 0.7727, 0.2361, 0.7799], ["Y", 0.8996, 0.3074, 0.6882], ["O", 0.4111, 0.9289, 0.8422], ["O", 0.388, 0.6896, 0.7862], ["Y", 0.2197, 0.2787, 0.872], ["Lu", 0.488, 0.0946, 0.8779], ["O", 0.6129, 0.8115, 0.8472], ["O", 0.5407, 0.4192, 0.7243], ["N", 0.111, 0.2921, 0.6629], ["Lu", 0.6059, 0.1464, 0.7488], ["O", 0.8084, 0.502, 0.7888], ["N", 0.9077, 0.1332, 0.7134], ["Lu", 0.5213, 0.8554, 0.6873], ["O", 0.3769, 0.6682, 0.6596], ["O", 0.7539, 0.3319, 0.7208], ["Lu", 0.0002, 0.9154, 0.8714], ["O", 0.5906, 0.5776, 0.7915], ["Y", 0.9643, 0.0463, 0.679], ["Lu", 0.7121, 0.3198, 0.8167], ["O", 0.3963, 0.7176, 0.8967], ["O", 0.1118, 0.592, 0.9022], ["O", 0.6569, 0.8383, 0.9571], ["N", 0.7128, 0.872, 0.6648], ["O", 0.8621, 0.9633, 0.8998], ["N", 0.6739, 0.7277, 0.7334], ["Lu", 0.3088, 0.0015, 0.685], ["O", 0.4592, 0.973, 0.6611], ["O", 0.9124, 0.6359, 0.7321], ["O", 0.6345, 0.606, 0.9056]]}, "structure_after_r2scan": {"lattice_angstrom": [[9.567, 5.524, 0.0], [-9.567, 5.524, 0.0], [0.0, 0.0, 45.27]], "sites_fractional": [["Ga", 0.0033, 0.5047, 0.6232], ["Ga", 0.1663, 0.8328, 0.6187], ["Ga", 0.0007, 0.9989, 0.6102], ["Ga", 0.1533, 0.3254, 0.622], ["Ga", 0.3397, 0.6637, 0.6199], ["Ga", 0.3406, 0.1652, 0.6173], ["Ga", 0.5038, 0.4966, 0.6225], ["Ga", 0.6711, 0.8365, 0.6234], ["Ga", 0.4949, 0.9924, 0.6202], ["Ga", 0.6736, 0.326, 0.6201], ["Ga", 0.8282, 0.6563, 0.6204], ["Ga", 0.8214, 0.1801, 0.6199], ["N", 0.1708, 0.6667, 0.6065], ["N", 0.3321, 0.9961, 0.6044], ["N", 0.1708, 0.1665, 0.6049], ["N", 0.3311, 0.4894, 0.6071], ["N", 0.5048, 0.8316, 0.6058], ["N", 0.5082, 0.3345, 0.6059], ["N", 0.6662, 0.6665, 0.6071], ["N", 0.8357, 0.0099, 0.607], ["N", 0.6541, 0.1543, 0.6028], ["N", 0.8378, 0.4986, 0.6054], ["N", 0.9938, 0.8269, 0.605], ["N", 0.9955, 0.3368, 0.606], ["Ga", 0.167, 0.6654, 0.5632], ["Ga", 0.3342, 0.9994, 0.562], ["Ga", 0.1697, 0.1698, 0.5615], ["Ga", 0.3337, 0.4984, 0.5637], ["Ga", 0.5007, 0.8335, 0.5631], ["Ga", 0.5028, 0.3352, 0.5629], ["Ga", 0.666, 0.6665, 0.5636], ["Ga", 0.8301, 0.0012, 0.5624], ["Ga", 0.6645, 0.165, 0.5613], ["Ga", 0.8346, 0.4995, 0.5629], ["Ga", 0.9989, 0.8296, 0.5614], ["Ga", 0.9995, 0.3347, 0.563], ["N", 0.0, 0.5, 0.5483], ["N", 0.1667, 0.8333, 0.5483], ["N", 0.0, 0.0, 0.5483], ["N", 0.1667, 0.3333, 0.5483], ["N", 0.3333, 0.6667, 0.5483], ["N", 0.3333, 0.1667, 0.5483], ["N", 0.5, 0.5, 0.5483], ["N", 0.6667, 0.8333, 0.5483], ["N", 0.5, 0.0, 0.5483], ["N", 0.6667, 0.3333, 0.5483], ["N", 0.8333, 0.6667, 0.5483], ["N", 0.8333, 0.1667, 0.5483], ["Ga", 0.0, 0.5, 0.505], ["Ga", 0.1667, 0.8333, 0.505], ["Ga", 0.0, 0.0, 0.505], ["Ga", 0.1667, 0.3333, 0.505], ["Ga", 0.3333, 0.6667, 0.505], ["Ga", 0.3333, 0.1667, 0.505], ["Ga", 0.5, 0.5, 0.505], ["Ga", 0.6667, 0.8333, 0.505], ["Ga", 0.5, 0.0, 0.505], ["Ga", 0.6667, 0.3333, 0.505], ["Ga", 0.8333, 0.6667, 0.505], ["Ga", 0.8333, 0.1667, 0.505], ["N", 0.1667, 0.6667, 0.4909], ["N", 0.3333, 1.0, 0.4909], ["N", 0.1667, 0.1667, 0.4909], ["N", 0.3333, 0.5, 0.4909], ["N", 0.5, 0.8333, 0.4909], ["N", 0.5, 0.3333, 0.4909], ["N", 0.6667, 0.6667, 0.4909], ["N", 0.8333, 1.0, 0.4909], ["N", 0.6667, 0.1667, 0.4909], ["N", 0.8333, 0.5, 0.4909], ["N", 0.0, 0.8333, 0.4909], ["N", 1.0, 0.3333, 0.4909], ["Ga", 0.1667, 0.6667, 0.4477], ["Ga", 0.3333, 1.0, 0.4477], ["Ga", 0.1667, 0.1667, 0.4477], ["Ga", 0.3333, 0.5, 0.4477], ["Ga", 0.5, 0.8333, 0.4477], ["Ga", 0.5, 0.3333, 0.4477], ["Ga", 0.6667, 0.6667, 0.4477], ["Ga", 0.8333, 1.0, 0.4477], ["Ga", 0.6667, 0.1667, 0.4477], ["Ga", 0.8333, 0.5, 0.4477], ["Ga", 0.0, 0.8333, 0.4477], ["Ga", 1.0, 0.3333, 0.4477], ["N", 0.0, 0.5, 0.4335], ["N", 0.1667, 0.8333, 0.4335], ["N", 0.0, 0.0, 0.4335], ["N", 0.1667, 0.3333, 0.4335], ["N", 0.3333, 0.6667, 0.4335], ["N", 0.3333, 0.1667, 0.4335], ["N", 0.5, 0.5, 0.4335], ["N", 0.6667, 0.8333, 0.4335], ["N", 0.5, 0.0, 0.4335], ["N", 0.6667, 0.3333, 0.4335], ["N", 0.8333, 0.6667, 0.4335], ["N", 0.8333, 0.1667, 0.4335], ["Ga", 0.0, 0.5, 0.3903], ["Ga", 0.1667, 0.8333, 0.3903], ["Ga", 0.0, 0.0, 0.3903], ["Ga", 0.1667, 0.3333, 0.3903], ["Ga", 0.3333, 0.6667, 0.3903], ["Ga", 0.3333, 0.1667, 0.3903], ["Ga", 0.5, 0.5, 0.3903], ["Ga", 0.6667, 0.8333, 0.3903], ["Ga", 0.5, 0.0, 0.3903], ["Ga", 0.6667, 0.3333, 0.3903], ["Ga", 0.8333, 0.6667, 0.3903], ["Ga", 0.8333, 0.1667, 0.3903], ["N", 0.1667, 0.6667, 0.3762], ["N", 0.3333, 1.0, 0.3762], ["N", 0.1667, 0.1667, 0.3762], ["N", 0.3333, 0.5, 0.3762], ["N", 0.5, 0.8333, 0.3762], ["N", 0.5, 0.3333, 0.3762], ["N", 0.6667, 0.6667, 0.3762], ["N", 0.8333, 1.0, 0.3762], ["N", 0.6667, 0.1667, 0.3762], ["N", 0.8333, 0.5, 0.3762], ["N", 0.0, 0.8333, 0.3762], ["N", 1.0, 0.3333, 0.3762], ["H", 0.3333, 1.0, 0.3536], ["H", 0.1667, 0.1667, 0.3536], ["H", 0.3333, 0.5, 0.3536], ["H", 0.5, 0.8333, 0.3536], ["H", 0.6667, 0.6667, 0.3536], ["H", 0.6667, 0.1667, 0.3536], ["H", 0.8333, 0.5, 0.3536], ["H", 0.0, 0.8333, 0.3536], ["H", 1.0, 0.3333, 0.3536], ["Ga", 0.007, 0.4978, 0.0006], ["Ga", 0.1655, 0.8336, 0.9998], ["Ga", 0.9979, 0.9966, 0.9987], ["Ga", 0.1623, 0.3288, 0.9977], ["Ga", 0.334, 0.6718, 0.9986], ["Ga", 0.3326, 0.1735, 0.0014], ["Ga", 0.4991, 0.5029, 0.0096], ["Ga", 0.6636, 0.8378, 0.9983], ["Ga", 0.4984, 0.0079, 0.9992], ["Ga", 0.6678, 0.3413, 0.0009], ["Ga", 0.835, 0.6662, 0.0009], ["Ga", 0.8347, 0.1683, 0.9983], ["N", 0.1699, 0.6698, 0.0146], ["N", 0.3315, 0.0042, 0.014], ["N", 0.1618, 0.1653, 0.0141], ["N", 0.329, 0.5, 0.0134], ["N", 0.4998, 0.839, 0.0134], ["N", 0.5004, 0.3366, 0.0165], ["N", 0.6675, 0.6716, 0.0141], ["N", 0.8318, 0.9999, 0.0131], ["N", 0.6686, 0.1719, 0.0133], ["N", 0.8392, 0.502, 0.0146], ["N", 0.9995, 0.834, 0.0147], ["N", 0.0004, 0.3299, 0.0146], ["Ga", 0.167, 0.6675, 0.0572], ["Ga", 0.333, 0.9999, 0.057], ["Ga", 0.165, 0.1662, 0.0569], ["Ga", 0.3292, 0.4996, 0.0577], ["Ga", 0.5001, 0.8344, 0.0566], ["Ga", 0.5001, 0.3315, 0.0591], ["Ga", 0.6696, 0.6703, 0.0581], ["Ga", 0.8337, 0.0006, 0.0564], ["Ga", 0.6675, 0.1669, 0.0566], ["Ga", 0.8349, 0.5003, 0.0573], ["Ga", 0.0009, 0.8345, 0.0572], ["Ga", 0.9995, 0.3323, 0.0571], ["N", 0.0, 0.5, 0.0715], ["N", 0.1667, 0.8333, 0.0715], ["N", 0.0, 0.0, 0.0715], ["N", 0.1667, 0.3333, 0.0715], ["N", 0.3333, 0.6667, 0.0715], ["N", 0.3333, 0.1667, 0.0715], ["N", 0.5, 0.5, 0.0715], ["N", 0.6667, 0.8333, 0.0715], ["N", 0.5, 0.0, 0.0715], ["N", 0.6667, 0.3333, 0.0715], ["N", 0.8333, 0.6667, 0.0715], ["N", 0.8333, 0.1667, 0.0715], ["Ga", 0.0, 0.5, 0.1147], ["Ga", 0.1667, 0.8333, 0.1147], ["Ga", 0.0, 0.0, 0.1147], ["Ga", 0.1667, 0.3333, 0.1147], ["Ga", 0.3333, 0.6667, 0.1147], ["Ga", 0.3333, 0.1667, 0.1147], ["Ga", 0.5, 0.5, 0.1147], ["Ga", 0.6667, 0.8333, 0.1147], ["Ga", 0.5, 0.0, 0.1147], ["Ga", 0.6667, 0.3333, 0.1147], ["Ga", 0.8333, 0.6667, 0.1147], ["Ga", 0.8333, 0.1667, 0.1147], ["N", 0.1667, 0.6667, 0.1289], ["N", 0.3333, 1.0, 0.1289], ["N", 0.1667, 0.1667, 0.1289], ["N", 0.3333, 0.5, 0.1289], ["N", 0.5, 0.8333, 0.1289], ["N", 0.5, 0.3333, 0.1289], ["N", 0.6667, 0.6667, 0.1289], ["N", 0.8333, 1.0, 0.1289], ["N", 0.6667, 0.1667, 0.1289], ["N", 0.8333, 0.5, 0.1289], ["N", 0.0, 0.8333, 0.1289], ["N", 1.0, 0.3333, 0.1289], ["Ga", 0.1667, 0.6667, 0.1721], ["Ga", 0.3333, 1.0, 0.1721], ["Ga", 0.1667, 0.1667, 0.1721], ["Ga", 0.3333, 0.5, 0.1721], ["Ga", 0.5, 0.8333, 0.1721], ["Ga", 0.5, 0.3333, 0.1721], ["Ga", 0.6667, 0.6667, 0.1721], ["Ga", 0.8333, 1.0, 0.1721], ["Ga", 0.6667, 0.1667, 0.1721], ["Ga", 0.8333, 0.5, 0.1721], ["Ga", 0.0, 0.8333, 0.1721], ["Ga", 1.0, 0.3333, 0.1721], ["N", 0.0, 0.5, 0.1863], ["N", 0.1667, 0.8333, 0.1863], ["N", 0.0, 0.0, 0.1863], ["N", 0.1667, 0.3333, 0.1863], ["N", 0.3333, 0.6667, 0.1863], ["N", 0.3333, 0.1667, 0.1863], ["N", 0.5, 0.5, 0.1863], ["N", 0.6667, 0.8333, 0.1863], ["N", 0.5, 0.0, 0.1863], ["N", 0.6667, 0.3333, 0.1863], ["N", 0.8333, 0.6667, 0.1863], ["N", 0.8333, 0.1667, 0.1863], ["Ga", 0.0, 0.5, 0.2295], ["Ga", 0.1667, 0.8333, 0.2295], ["Ga", 0.0, 0.0, 0.2295], ["Ga", 0.1667, 0.3333, 0.2295], ["Ga", 0.3333, 0.6667, 0.2295], ["Ga", 0.3333, 0.1667, 0.2295], ["Ga", 0.5, 0.5, 0.2295], ["Ga", 0.6667, 0.8333, 0.2295], ["Ga", 0.5, 0.0, 0.2295], ["Ga", 0.6667, 0.3333, 0.2295], ["Ga", 0.8333, 0.6667, 0.2295], ["Ga", 0.8333, 0.1667, 0.2295], ["N", 0.1667, 0.6667, 0.2436], ["N", 0.3333, 1.0, 0.2436], ["N", 0.1667, 0.1667, 0.2436], ["N", 0.3333, 0.5, 0.2436], ["N", 0.5, 0.8333, 0.2436], ["N", 0.5, 0.3333, 0.2436], ["N", 0.6667, 0.6667, 0.2436], ["N", 0.8333, 1.0, 0.2436], ["N", 0.6667, 0.1667, 0.2436], ["N", 0.8333, 0.5, 0.2436], ["N", 0.0, 0.8333, 0.2436], ["N", 1.0, 0.3333, 0.2436], ["H", 0.3333, 1.0, 0.2662], ["H", 0.1667, 0.1667, 0.2662], ["H", 0.3333, 0.5, 0.2662], ["H", 0.5, 0.8333, 0.2662], ["H", 0.6667, 0.6667, 0.2662], ["H", 0.6667, 0.1667, 0.2662], ["H", 0.8333, 0.5, 0.2662], ["H", 0.0, 0.8333, 0.2662], ["H", 1.0, 0.3333, 0.2662], ["O", 0.1574, 0.3232, 0.957], ["O", 0.0424, 0.345, 0.7832], ["O", 0.3578, 0.1679, 0.6579], ["Y", 0.2539, 0.0272, 0.9344], ["Y", 0.7464, 0.7816, 0.8132], ["O", 0.9439, 0.7508, 0.9029], ["O", 0.3412, 0.2123, 0.9621], ["Lu", 0.7537, 0.9549, 0.7433], ["N", 0.3568, 0.6972, 0.7202], ["O", 0.3492, 0.4358, 0.9054], ["O", 0.8146, 0.2134, 0.8423], ["O", 0.125, 0.5792, 0.8413], ["Lu", 0.0482, 0.9161, 0.7398], ["O", 0.9258, 0.0166, 0.8363], ["O", 0.9897, 0.9838, 0.9576], ["O", 0.3498, 0.4782, 0.842], ["O", 0.0367, 0.5285, 0.6648], ["N", 0.7335, 0.2821, 0.6558], ["O", 0.1497, 0.8515, 0.6581], ["Lu", 0.3604, 0.0603, 0.812], ["O", 0.4884, 0.2294, 0.9102], ["Lu", 0.2522, 0.7553, 0.8724], ["Lu", 0.4865, 0.6191, 0.8764], ["O", 0.8422, 0.7246, 0.8473], ["O", 0.9261, 0.8029, 0.7841], ["Y", 0.9262, 0.4471, 0.756], ["Lu", 0.3662, 0.2444, 0.7467], ["O", 0.0457, 0.2933, 0.8927], ["O", 0.5219, 0.4773, 0.6639], ["Lu", 0.7814, 0.5703, 0.8813], ["Lu", 0.7061, 0.6909, 0.6872], ["O", 0.1316, 0.8904, 0.8345], ["Y", 0.4465, 0.5877, 0.747], ["O", 0.6488, 0.3643, 0.9617], ["Lu", 0.206, 0.517, 0.8051], ["O", 0.4594, 0.1644, 0.715], ["Lu", 0.4338, 0.3825, 0.8111], ["O", 0.2909, 0.4136, 0.7177], ["Lu", 0.503, 0.869, 0.9329], ["O", 0.9773, 0.0699, 0.7689], ["O", 0.1571, 0.8301, 0.9594], ["Y", 0.9931, 0.6334, 0.9372], ["Lu", 0.7316, 0.5908, 0.7554], ["O", 0.3047, 0.9284, 0.8993], ["Lu", 0.5068, 0.8626, 0.8104], ["O", 0.1824, 0.852, 0.7197], ["Lu", 0.077, 0.0198, 0.8045], ["Y", 0.3021, 0.3055, 0.6801], ["O", 0.3107, 0.3736, 0.7751], ["Lu", 0.0878, 0.261, 0.7404], ["O", 0.832, 0.6633, 0.9609], ["O", 0.4455, 0.9732, 0.781], ["O", 0.1761, 0.1281, 0.7157], ["Lu", 0.6178, 0.3412, 0.6898], ["O", 0.8219, 0.6201, 0.6608], ["O", 0.0488, 0.4225, 0.7218], ["O", 0.5172, 0.2378, 0.8406], ["Y", 0.4921, 0.3878, 0.9349], ["Lu", 0.8041, 0.8015, 0.9336], ["Lu", 0.962, 0.416, 0.8732], ["O", 0.9344, 0.85, 0.6984], ["O", 0.1126, 0.6311, 0.7808], ["Lu", 0.9951, 0.1511, 0.9316], ["O", 0.3518, 0.675, 0.9584], ["O", 0.8429, 0.482, 0.8463], ["O", 0.0415, 0.4984, 0.9611], ["O", 0.8255, 0.4291, 0.9069], ["Lu", 0.2141, 0.5096, 0.9305], ["N", 0.6314, 0.0515, 0.9005], ["Y", 0.2893, 0.7899, 0.753], ["O", 0.2476, 0.1869, 0.8291], ["Lu", 0.8812, 0.1542, 0.8023], ["O", 0.5876, 0.9781, 0.7269], ["O", 0.1509, 0.0945, 0.9001], ["O", 0.8382, 0.1713, 0.9574], ["O", 0.5023, 0.2527, 0.7827], ["Y", 0.9846, 0.6655, 0.8156], ["Lu", 0.0053, 0.6933, 0.6878], ["Y", 0.6928, 0.2263, 0.9344], ["O", 0.4964, 0.0262, 0.9587], ["O", 0.2267, 0.0369, 0.772], ["Lu", 0.7559, 0.0177, 0.8689], ["O", 0.7069, 0.9451, 0.7913], ["Lu", 0.2194, 0.537, 0.6909], ["O", 0.7616, 0.2278, 0.7798], ["Y", 0.8926, 0.2994, 0.6878], ["O", 0.4094, 0.9286, 0.8422], ["O", 0.3855, 0.6844, 0.7856], ["Y", 0.2202, 0.2793, 0.8724], ["Lu", 0.4852, 0.0916, 0.8776], ["O", 0.6105, 0.811, 0.848], ["O", 0.5588, 0.4399, 0.7279], ["N", 0.1061, 0.2822, 0.6625], ["Lu", 0.5929, 0.1457, 0.7489], ["O", 0.8094, 0.5, 0.7886], ["N", 0.8988, 0.1224, 0.713], ["Lu", 0.5186, 0.843, 0.6876], ["O", 0.3728, 0.6619, 0.6592], ["O", 0.7514, 0.3202, 0.721], ["Lu", 0.0051, 0.9166, 0.8715], ["O", 0.5962, 0.5822, 0.7941], ["Y", 0.9498, 0.0344, 0.6782], ["Lu", 0.709, 0.3194, 0.8166], ["O", 0.3928, 0.7146, 0.8971], ["O", 0.1098, 0.5904, 0.9019], ["O", 0.6544, 0.8332, 0.9571], ["N", 0.7092, 0.8623, 0.6643], ["O", 0.8623, 0.9622, 0.8998], ["N", 0.6724, 0.7388, 0.7329], ["Lu", 0.318, 0.9959, 0.685], ["O", 0.4647, 0.9665, 0.6608], ["O", 0.9061, 0.618, 0.7301], ["O", 0.6359, 0.6055, 0.9057]]}, "definitions": "The barrier for holes is the channel's valence edge less the insulator's, and that for electrons is the insulator's conduction edge less the channel's. By our own rule, the glass's valence edge passes over one filled level for every 20 anions, which in oxides usually puts it 0.2 to 0.7 eV under the highest, and with nitrogen can put it further. Its conduction edge passes over up to as many empty levels that are spread over fewer than ten atoms.", "run_times": ["r²SCAN and HSE06 on the channel's crystal (4 atoms): 11 s on 16 vCPUs (Intel Xeon).", "melt, quench and vibrations of the glass with PET-MAD, 6 runs (97 atoms): 1,347 to 1,767 s each on 4 vCPUs (AMD EPYC).", "r²SCAN relaxation of the glass in the DFT code, 6 runs (97 atoms): 278 to 1,347 s each on 16 vCPUs (Intel Xeon).", "levels of the glass in the DFT code, once with HSE06 and twice with dielectric-dependent PBE0, 6 runs (97 atoms): 680 to 1,071 s each on 16 vCPUs (Intel Xeon).", "melt and quench of the insulator on the channel with PET-MAD, 10 runs (281 atoms): 1,220 to 1,820 s each on 16 vCPUs (AMD EPYC).", "r²SCAN relaxation of the stack in the DFT code, 10 runs (371 atoms): 528 to 1,780 s each on 16 vCPUs (Intel Xeon)."]}